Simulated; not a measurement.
{"step": "Nb(CO)2* → Nb(CO)* + CO*", "face": "NbSi₂(10-12)", "about": "Part of a network of reactions for the thermal atomic layer deposition of NbSi2 on itself. The slab was cut from the crystal at rev-vdW-DF2's lattice (a = 4.810, c = 6.607 Å), and is 7.6 Å thick, with its lowest 52% of atoms held and Si outermost. In rev-vdW-DF2 it had the lowest surface energy, by only 1 to 3%, of 24 endings of 6 low-index faces that aren't polar, each in its smallest cell, at chemical potentials midway between those of the film's equilibria with its two neighbouring solids. In rev-vdW-DF2's tests of this slab with Cl, CO and an adatom, a finer k-mesh than the energies' moved an energy of adsorption by up to 0.006 eV (0.5%), a wider cell (where the site was the same) by 0.01 eV (1.0%), and more held layers by 0.03 eV (2.5%), where the percentages are of those energies' mean size.", "method": "Plane-wave PAW DFT in our DFT code. rev-vdW-DF2 made the structures and vibrations, from starts that learned potentials proposed, and r²SCAN+rVV10, optB88-vdW and RPBE are single points on those structures. optB88-vdW is close kin to rev-vdW-DF2, so their agreement shows little, and RPBE has no dispersion, so it binds large fragments too weakly. A star marks what is adsorbed. Each fragment is alone in its cell on a clean face, where a film that grows is crowded and rough. Energies are electronic, with no zero-point energy unless they say so. The slab is Nb27Si60, with its lowest 45 atoms held, in a cell of 1.53 nm² by 25 Å, with a dipole correction. Its k-mesh is 2×2 shifted for structures and 3×3 shifted for energies, which are extrapolated from a Gaussian smearing of 0.2 eV. Each energy had a search for lower electronic states. rev-vdW-DF2's also tested for a magnet, and the other methods have spin only where it found one. Wavenumbers are with the slab held still, so by the reduced mass the stretch of a bond to one of its atoms is too low, by up to about half where that atom is much the lighter. Reactants and products are each at their lowest found, and apart, from runs that aren't among those timed here. Atoms count as bonded within 1.22 times the sum of their covalent radii plus 0.1 Å, and hollows of different stacking aren't told apart.", "search": "The learned potential PET-MAD began 18 scans and 40 guesses with the bonds half made, and refined the lowest, which it also tried at 24 other places. Another learned potential climbed from 32 copies of the lowest tops. DFT tried 2 of the lowest paths, and a lower one may exist. Moves between sites and conformers are taken to be faster than the step. One calculator jumped between all these structures, which is the likely cause of any warning on its trajectory's energy.", "known_errors": ["Against 15 barriers of small molecules on Ru, Rh, Ir and NiAl, derived from measurements (three are those of functionals that match molecular beams, one of them RPBE), the mean absolute error was 0.41 eV (46% of the mean size) in rev-vdW-DF2, 0.50 (55%) in r²SCAN+rVV10, 0.35 (39%) in optB88-vdW and 0.16 (18%) in RPBE. On average rev-vdW-DF2 put the 7 from the gas 0.56 eV (77%) too low, the 5 splittings on the surface 0.29 eV (31%) too low and the 3 recombinations 0.28 eV (22%) too high. In rev-vdW-DF2, 29 differences between them of over 0.2 eV (0.87 on average) were 58% off, and 86% had the right sign. So rev-vdW-DF2 missed our pass mark (0.2 eV and 25%, with differences under 50% off and 85% right in sign). RPBE met it. Trends between faces are barely tested. No measured case had a halogen, a precursor or a large ligand, or was on Mo or a silicide.", "In all 26 whole reactions that were checked against tabulated enthalpies (of metal halides, carbonyls and RuO₄), all four methods put the way from the gaseous precursor to the film too far uphill, by a mean 1.6 to 1.9 eV a molecule (47% to 57% of the mean size). Their spread doesn't show this error, and how it's shared among the steps is unknown.", "A random 162 steps were searched again on PET-MAD alone, about three times as hard and from another seed. In rev-vdW-DF2 its top was over 0.1 eV lower (about 14% of a typical barrier) in 24, and that much higher in 11. Only 10 of the lower ones were converged saddles that lead to the products, and those were at most 0.5 eV lower.", "As a test of the program alone, VASP made r²SCAN+rVV10 single points on the same structures for 1099 steps of smaller fragments without spin. Its barriers differed from our DFT code's by a mean 0.004 eV (0.6% of their mean size), and by at most 0.03."], "outcome": "The top is a saddle that was converged on DFT's forces, with a negative curvature along its mode. DFT relaxations from its two sides gave the structures before and after it. Those could stop at 0.05 eV/Å, so either may be a shelf and no true minimum.", "top_above_the_reactants_eV": {"rev-vdW-DF2": 0.61, "r²SCAN+rVV10": 0.62, "optB88-vdW": 0.64, "RPBE": 0.7, "range": "0.09 eV, 14% of their mean size (0.03 eV without RPBE)"}, "reaction_energy_eV": {"rev-vdW-DF2": -0.14, "r²SCAN+rVV10": -0.19, "optB88-vdW": -0.11, "RPBE": 0.28, "range": "0.47 eV, 261% of their mean size (0.08 eV without RPBE)", "signs": "differ, but only by RPBE's"}, "rates": {"about": "By transition-state theory, at kT/h over the highest in free energy of the top and the two sides, with no tunnelling, diffusion or count of equivalent paths. Where two fragments meet, a constant is per site, and is to be multiplied by both coverages. The adsorbate's atoms vibrate harmonically on a rigid slab, with imaginary modes and those under 50 cm⁻¹ raised to that, which understates the entropy of what is loosely bound.", "°C": [200, 300, 400], "forward": {"rev-vdW-DF2_zero_point_change_to_the_top_eV": -0.01, "rev-vdW-DF2_prefactor_over_the_top_at_300_°C_per_s": "1.6e+12", "log10_rate_constant_per_s": {"rev-vdW-DF2": [5.9, 7.0, 7.8], "r²SCAN+rVV10": [5.7, 6.8, 7.6], "optB88-vdW": [5.6, 6.7, 7.5], "RPBE": [4.9, 6.2, 7.1], "range": [1.0, 0.8, 0.7], "range_without_RPBE": [0.3, 0.3, 0.3]}}, "backward": {"rev-vdW-DF2_zero_point_change_to_the_top_eV": 0.0, "rev-vdW-DF2_prefactor_over_the_top_at_300_°C_per_s": "3.6e+13", "log10_rate_constant_per_s": {"rev-vdW-DF2": [5.5, 7.0, 8.0], "r²SCAN+rVV10": [4.9, 6.5, 7.6], "optB88-vdW": [5.6, 7.0, 8.0], "RPBE": [9.1, 9.9, 10.5], "range": [4.2, 3.4, 2.9], "range_without_RPBE": [0.7, 0.5, 0.4]}}}, "in_rev-vdW-DF2": {"apart": {"Nb(CO)2*": "Nb to 2 Nb and 5 Si", "Nb(CO)*": "Nb to 3 Nb and 3 Si; C to 2 Nb and 1 Si", "CO*": "C to 1 Nb"}, "along_the_path": {"before": {"eV_against_the_top_on_the_structures_mesh": -0.43, "parting_Nb1–C2_Å": 2.35, "bonded": "Nb to 2 Nb and 4 Si; C to 1 Nb"}, "top": {"eV_against_the_top_on_the_structures_mesh": 0.0, "parting_Nb1–C2_Å": 3.07, "bonded": "Nb to 2 Nb and 5 Si; C to 1 Nb"}, "after": {"eV_against_the_top_on_the_structures_mesh": -0.02, "parting_Nb1–C2_Å": 3.5, "bonded": "Nb to 2 Nb and 5 Si; C to 1 Nb"}}, "at_the_top": {"bonds_to_the_slab_Å": {"Nb1–Si(s)": [2.55, 2.56, 2.6, 2.76, 3.11], "Nb1–Nb(s)": [2.88, 3.35], "C2–Nb(s)": [2.11]}, "own_bonds_Å": {"C2–O3": 1.17, "Nb1–C4": 2.09, "C4–O5": 1.17}, "bader_charge_e": -0.03, "bader_charges_e": {"Nb1": 0.9, "C2": 0.67, "O3": -1.12, "C4": 0.63, "O5": -1.1}, "work_function_eV": {"clean": 4.98, "with_it": 4.93}, "d_band_centre_of_the_bonded_atoms_when_clean_eV": 0.64, "largest_move_of_a_slab_atom_Å": 0.35, "wavenumbers_cm-1": "45i 41 59 72 91 165 191 343 347 375 386 396 434 1878 1892", "structure_Å": "Nb1 0.00 0.00 0.91; C2 -2.88 -0.89 1.47; O3 -2.89 -0.76 2.62; C4 0.81 1.48 2.15; O5 1.21 2.28 2.90; Si(s) -0.36 -0.20 -1.62; Nb(s) -2.74 -1.19 -0.62; Nb(s) 0.44 2.32 -0.74; Si(s) 1.53 -1.68 -0.65; Si(s) -0.86 -2.84 -0.02; Si(s) 2.36 0.61 0.01; Si(s) -2.00 1.34 0.07"}}, "doubts": ["Some of these results are doubtful; see the notes after them."], "notes_on_the_results": {"doubts": ["Nb(CO)* moves an atom of the slab by 1.28 Å, so it doesn't simply lie on the face as that was cut."]}, "run_times": ["a search for a fragment's poses with the learned potential PET-MAD (92 atoms): 1,444 s on 16 vCPUs (Intel Xeon).", "a search for a step's saddles with the learned potential PET-MAD (92 atoms): 2,062 s on 16 vCPUs (Intel Xeon).", "rev-vdW-DF2 search for a saddle and its ends in our DFT code, with the learned potential PET-MAD choosing the steps, 3 runs (92 atoms): 770 to 2,742 s each on 16 vCPUs (AMD EPYC, Intel Xeon).", "rev-vdW-DF2 relaxation of a slab in our DFT code (87 atoms): 33 s on 16 vCPUs (AMD EPYC).", "rev-vdW-DF2 single point on a slab in our DFT code, with a search for lower electronic states, 3 runs (87 to 92 atoms): 16 to 300 s each on 16 vCPUs (AMD EPYC).", "r²SCAN+rVV10 single point on a slab in our DFT code, with a search for lower electronic states, 2 runs (87 to 92 atoms): 89 to 283 s each on 16 vCPUs (AMD EPYC, Intel Xeon).", "optB88-vdW single point on a slab in our DFT code, with a search for lower electronic states, 2 runs (87 to 92 atoms): 43 to 48 s each on 16 vCPUs (AMD EPYC).", "RPBE single point on a slab in our DFT code, with a search for lower electronic states, 2 runs (87 to 92 atoms): 24 to 35 s each on 16 vCPUs (AMD EPYC).", "searches for saddles and their ends with a learned potential, and not DFT (92 atoms): 30 s on one shared H100.", "rev-vdW-DF2 relaxation of a held top in our DFT code, with the learned potential PET-MAD choosing the steps (92 atoms): 184 s on 16 vCPUs (Intel Xeon).", "rev-vdW-DF2 force constants of an adsorbate by finite differences in our DFT code (92 atoms): 392 s on 16 vCPUs (AMD EPYC)."]}